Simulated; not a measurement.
{"formula": "K2Mg(NH2)4", "space_group": "P2_1/c", "property": "effective masses", "method": {"name": "r²SCAN without spin–orbit coupling or phonons, as the bare bands' conductivity masses, averaged over each edge's carriers at 300 K", "program": "The DFT code and BoltzTraP2 26.3.1", "known_error": "We have no test on bands as narrow as its holes', whose masses depend strongly on the functional, and whose real carriers often hop as small polarons, while in our tests the electrons' masses of 12 semiconductors were 8% off HSE06's."}, "notes": ["A carrier's mass is the harmonic mean over directions.", "The distance to the next band is the least at one k-point, among the states within 0.1 eV of the edge.", "Values are capped at 50 mₑ. A heavier mass is only rough, and the interpolation's noise can make it far too light.", "The remaining notes are on the crystal's structure and ground state.", "The gap in r²SCAN is typically 20 to 30% too narrow, by our tests."], "structure": {"cell": {"a": 7.34, "b": 6.941, "c": 13.411, "beta": 104.22}, "sites": [["K", "4e", 0.0867, 0.1328, 0.3935], ["K", "4e", 0.4116, 0.6531, 0.1035], ["Mg", "4e", 0.2052, 0.2048, 0.1528], ["N", "4e", 0.0666, 0.7264, 0.4418], ["N", "4e", 0.2704, 0.5385, 0.7422], ["N", "4e", 0.2323, 0.0553, 0.7464], ["N", "4e", 0.3865, 0.2437, 0.0555], ["H", "4e", 0.1029, 0.6082, 0.4877], ["H", "4e", 0.192, 0.657, 0.7476], ["H", "4e", 0.1637, 0.7248, 0.3988], ["H", "4e", 0.134, 0.0196, 0.7853], ["H", "4e", 0.402, 0.5945, 0.7541], ["H", "4e", 0.3841, 0.119, 0.0145], ["H", "4e", 0.3527, 0.005, 0.7943], ["H", "4e", 0.4774, 0.75, 0.4022]], "relaxed_in": "r²SCAN", "starting_structure": "a calculated one from the Materials Project"}, "values": {"electron_mass_mₑ": 0.47, "electron_masses_by_direction_mₑ": {"normal to the ab plane": 0.45, "along b": 0.46, "along a": 0.52}, "electron_density_of_states_mass_mₑ": 0.47, "effective_density_of_conduction_states_at_300_K_per_cm3": 8e+18, "conduction_bottom_at": "Γ", "distance_to_the_next_conduction_band_eV": 0.88, "hole_mass_mₑ": 9.8, "hole_masses_by_direction_mₑ": {"along b": 3.5, "at 4° from the normal to the ab plane": "over 50", "at 4° from a": "over 50"}, "hole_density_of_states_mass_mₑ": 13, "effective_density_of_valence_states_at_300_K_per_cm3": 1.2e+21, "valence_top_at": "Γ", "distance_to_the_next_valence_band_eV": 0.0}, "ground_state": {"method": "r²SCAN", "program": "dft", "energy_above_hull_meV_per_atom": 0, "magnetic_order": "none"}, "notes_on_the_results": {"notes": ["Holes, whose edge lies at Γ: 3.54 mₑ along b, 61 at 4° from the normal to the ab plane and 130 at 4° from a, with a harmonic mean of 9.78. Their density-of-states mass, with all bands and valleys, is 13.5 mₑ. At the edge's own wavevector, the next band lies 0.02 eV lower. Among the states within 0.1 eV of the edge, that vertical distance falls to zero."]}, "run_times": {"this_property": ["r²SCAN single point with band energies, 6 runs (60 atoms, 18 k-points): from 11 s (bands at 12 k-points) to 62 s (bands at 320 k-points) on 16 vCPUs (AMD EPYC), summing to 3.7 min.", "BoltzTraP2, band interpolation and Boltzmann transport (60 atoms, 10 bands, 300 irreducible k-points): 13 s on 4 vCPUs (Intel Xeon).", "Together these used 60 vCPU-minutes."]}}